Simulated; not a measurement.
{"fragment": "Ti(N(CH3)2)", "formula": "TiC2H6N", "face": "γ-TiAl(110)", "about": "Part of a network of reactions for the thermal atomic layer deposition of TiAl on itself. The slab was cut from the crystal at rev-vdW-DF2's lattice (a = 2.808, c = 4.064 Å), and is 8.4 Å thick, with its lowest 57% of atoms held and Al outermost. Its indices are those of the usual four-atom cell, whose a is √2 times that one. In rev-vdW-DF2 it had the lowest surface energy, by only 1 to 3%, of 8 endings of 5 low-index faces that aren't polar, each in its smallest cell, at chemical potentials midway between those of the film's equilibria with its two neighbouring solids. In rev-vdW-DF2's tests of this slab with Cl, CO and an adatom, a finer k-mesh than the energies' moved an energy of adsorption by up to 0.02 eV (1.3%), a wider cell (where the site was the same) by 0.02 eV (1.4%), and more held layers by 0.09 eV (6.0%), where the percentages are of those energies' mean size. The film is taken to be this form of the crystal, though it may grow in another, or be amorphous. The clean slab has no moment in rev-vdW-DF2, but r²SCAN+rVV10 has a magnetic state that is 5 meV an atom lower, which isn't used.", "method": "Plane-wave PAW DFT. rev-vdW-DF2 made the structures and vibrations, from starts that learned potentials proposed, and r²SCAN+rVV10, optB88-vdW and RPBE are single points on those structures. optB88-vdW is close kin to rev-vdW-DF2, so their agreement shows little, and RPBE has no dispersion, so it binds large fragments too weakly. A star marks what is adsorbed. Each fragment is alone in its cell on a clean face, where a film that grows is crowded and rough. Energies are electronic, with no zero-point energy unless they say so. The slab is Al48Ti36, with its lowest 48 atoms held, in a cell of 1.37 nm² by 27.5 Å, with a dipole correction. Its k-mesh is 2×2 shifted for structures and 3×3 for energies, which are extrapolated from a Gaussian smearing of 0.2 eV. Each energy had a search for lower electronic states. rev-vdW-DF2's also tested for a magnet, and the other methods have spin only where it found one. Free molecules and solids were relaxed in rev-vdW-DF2 too, in cells and meshes of their own, and each method has one cutoff for them and the slab. Atoms count as bonded within 1.22 times the sum of their covalent radii plus 0.1 Å, and hollows of different stacking aren't told apart. Wavenumbers are with the slab held still, so by the reduced mass the stretch of a bond to one of its atoms is too low, by up to about half where that atom is much the lighter.", "search": "The learned potential PET-MAD relaxed 112 starts, which were made by docking it at random sites. It then tried 64 changes to the lowest. Another learned potential relaxed 144 more starts. DFT relaxed 4 of the proposed structures.", "known_errors": ["Against 9 binding energies of H, O and small molecules on Ru, Rh and Ir, derived from measurements, the mean absolute error was 0.33 eV (29% of the mean size) in rev-vdW-DF2, 0.49 (43%) in r²SCAN+rVV10, 0.33 (29%) in optB88-vdW and 0.29 (25%) in RPBE. In rev-vdW-DF2, all of them were too strong. RPBE's error is mostly that of NH₃ and two alkanes, which it binds too weakly or not at all. In rev-vdW-DF2, 7 differences between them of over 0.2 eV (0.61 on average) were 25% off, and 100% had the right sign. So rev-vdW-DF2 missed our pass mark (0.2 eV and 25%, with differences under 50% off and 85% right in sign). Trends between faces are barely tested. No measured case had a halogen, a precursor or a large ligand, or was on Mo or a compound.", "In all 26 whole reactions that were checked against tabulated enthalpies (of metal halides, carbonyls and RuO₄), all four methods put the way from the gaseous precursor to the film too far uphill, by a mean 1.6 to 1.9 eV a molecule (47% to 57% of the mean size). Their spread doesn't show this error, and how it's shared among the steps is unknown.", "A random 75 early fragments were searched again, about three times as hard and from another seed. In rev-vdW-DF2 that found a state over 0.1 eV lower (3% of a mean formation energy) in 6 of them, by at most 0.8 eV. The larger ones among them had had about 50 to 65 starts on PET-MAD, where later ones have 112."], "formation_energy_eV": {"reaction": "Ti(solid) + 2 CH4(g) + NH3(g) → Ti(N(CH3)2)* + 2.5 H2(g)", "rev-vdW-DF2": 0.91, "r²SCAN+rVV10": 1.05, "optB88-vdW": 0.82, "RPBE": 1.8, "range": "0.98 eV, 86% of their mean size (0.23 eV without RPBE)", "signs": "agree"}, "in_rev-vdW-DF2": {"bonded": "Ti to 4 Al and 1 Ti; N to 1 Al", "bonds_to_the_slab_Å": {"Ti1–Ti(s)": [2.49], "Ti1–Al(s)": [2.7, 2.77, 2.79, 2.82], "N6–Al(s)": [2.02]}, "own_bonds_Å": {"Ti1–N6": 2.09, "C2–N6": 1.47, "Ti1–C7": 2.6, "N6–C7": 1.47}, "bader_charge_e": -0.01, "bader_charges_e": {"Ti1": 0.76, "C2": 0.32, "N6": -1.35, "C7": 0.27}, "work_function_eV": {"clean": 4.29, "with_it": 3.68}, "d_band_centre_of_the_bonded_atoms_when_clean_eV": 1.13, "moment_of_the_cell_μB": 0.42, "largest_move_of_a_slab_atom_Å": 0.2, "poses_and_their_eV_above_it_on_the_structures_mesh": [["Ti to 4 Al and 1 Ti; N to 1 Al", 0.0], ["Ti to 4 Al and 1 Ti", 0.22], ["Ti to 4 Al and 1 Ti", 0.27]], "structure_Å": "Ti1 0.00 0.00 1.11; C2 -2.71 0.50 2.90; H3 -2.33 0.00 3.81; H4 -3.35 1.35 3.21; H5 -3.33 -0.21 2.34; N6 -1.60 0.95 2.06; C7 -0.71 1.88 2.76; H8 -0.58 1.59 3.82; H9 0.30 1.91 2.28; H10 -1.05 2.93 2.70; Ti(s) -0.07 -0.03 -1.38; Al(s) 2.18 -1.43 0.03; Al(s) -2.06 -1.50 -0.03; Al(s) 2.18 1.32 0.02; Al(s) -2.11 1.39 0.15"}, "notes_on_the_results": {"doubts": ["It has a moment, but r²SCAN+rVV10 would make the whole slab a magnet. So that method ran without spin, and its energy includes rev-vdW-DF2's change with spin, of -0.01 eV."]}, "run_times": ["a search for a fragment's poses with the learned potential PET-MAD (94 atoms): 498 s on 16 vCPUs (AMD EPYC).", "relaxations with a learned potential, and not DFT (94 atoms): 32 s on one shared H100.", "rev-vdW-DF2 relaxation of a slab, 5 runs (84 to 94 atoms): 24 to 464 s each on 16 vCPUs (AMD EPYC, Intel Xeon).", "rev-vdW-DF2 single point on a slab, with a search for lower electronic states, 4 runs (84 to 94 atoms): 22 to 620 s each on 16 vCPUs (AMD EPYC, Intel Xeon).", "r²SCAN+rVV10 single point on a slab, with a search for lower electronic states, 2 runs (84 to 94 atoms): 122 to 163 s each on 16 vCPUs (AMD EPYC).", "optB88-vdW single point on a slab, with a search for lower electronic states, 2 runs (84 to 94 atoms): 37 to 798 s each on 16 vCPUs (AMD EPYC, Intel Xeon).", "RPBE single point on a slab, with a search for lower electronic states, 2 runs (84 to 94 atoms): 27 to 648 s each on 16 vCPUs (AMD EPYC, Intel Xeon).", "rev-vdW-DF2 force constants of an adsorbate by finite differences in the DFT code, 2 runs (94 atoms): 1,233 to 1,744 s each on 16 vCPUs (AMD EPYC, Intel Xeon)."]}